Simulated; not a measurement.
{"formula": "AuCl", "space_group": "I4_1/amd", "property": "point defect", "of": {"defect": "S on Cl's site"}, "method": {"name": "r²SCAN+rVV10 supercell at one k-point, searched from several starting structures in PBEsol, corrected for its size, and set against HSE06's band edges", "program": "VASP 6.6.1, with our DFT code for the band edges and the permittivity, our DFT code for the search for higher spins, and pydefect 0.10.1 for the correction", "known_error": "Twenty-four acceptors' levels were 0.26 eV from measured ones on average, and mostly too deep; formation energies were 0.5 eV off for Schottky and Frenkel pairs, nearly all in halides, and a like calculation of neutral oxygen vacancies was 0.8 eV off."}, "notes": ["Charges from +1 to −1 were calculated, in a supercell of 48 atoms whose images lie 10.9 Å apart. There, at one mean-value k-point, away from Γ, VASP relaxed nine defect structures with PBEsol, and then, with r²SCAN+rVV10, the best at each charge that the defect held. A relaxation stops, often at its first step in the second functional, once it is predicted to gain under 4 meV more in the first or 8 meV in the second, and that gain is counted. One that runs out of steps may have up to 50 meV left. The size correction (after Kumagai and Oba) uses a static permittivity of 5.6 to 5.7 by axis.", "Only the nearest neighbours are listed, so longer bonds may be left out.", "The remaining notes are on the crystal's structure and ground state.", "In our tests on compounds of Rh, Ir, Pd, Pt or Au with oxygen or a halogen, the gap in r²SCAN+rVV10 was typically 30 to 50% narrower than HSE06's, which may itself be too wide.", "With spin–orbit coupling a gap in r²SCAN+rVV10 is usually too narrow, so it needn't be nearer the real one than the gap without."], "caution": "Some of these results are doubtful; see the notes after them.", "structure": {"origin_choice": 2, "cell": {"a": 6.723, "c": 8.588}, "sites": [["Au", "8c", 0, 0, 0], ["Cl", "8e", 0, 0.25, 0.1844]], "relaxed_in": "r²SCAN+rVV10", "starting_structure": "a calculated one from the Materials Project"}, "values": {"host_band_gap_eV": 2.15, "stable_charges": null, "transition_levels": [{"charges": "0/-1", "above_valence_band_eV": 1.07, "below_conduction_band_eV": 1.08}], "formation_energy_with_fermi_level_at_valence_band_top_eV": {"0": 0.76, "-1": 1.83}, "formation_energy_with_fermi_level_in_mid_gap_eV": 0.76, "growth_for_these_energies": {"chemical_potentials_from_elements_at_0_K_eV": {"S": -0.25, "Cl": -0.63}, "in_equilibrium_with": ["the phases into which the crystal would decompose, in its place", "elemental Au", "solid AuCl₂ from the Materials Project", "solid Au₂SCl₂ from Alexandria"]}, "unpaired_electrons": {"0": 1, "-1": 0}, "capture_of_a_carrier": {"charge_before": 0, "captures": "electron", "zero_phonon_line_eV": 1.08, "relaxation_energy_eV": 0.12, "mean_phonon_energy_meV": 17, "huang_rhys_factor": null, "classical_barrier_to_nonradiative_capture_eV": null, "emission_peak_if_radiative_eV": 0.96, "emission_width_at_300_K_eV": 0.19}}, "ground_state": {"method": "r²SCAN+rVV10", "program": "our DFT code", "energy_above_hull_meV_per_atom": 9, "magnetic_order": "none"}, "notes_on_the_results": {"notes": ["Aligned by the mean electrostatic potential, HSE06's valence-band top lies 0.41 eV below r²SCAN+rVV10's, and its conduction-band bottom 0.01 eV below r²SCAN+rVV10's, whose gap is 1.75 eV with the supercell's settings. These values leave out spin–orbit coupling, which narrows the ground state's gap by 0.36 eV. Unless it is said below, a deep level stays put while those edges move, so its depth changes by that edge's shift.", "At a charge of −1, it has 2 Au at 2.27 Å, where Cl had 2 Au at 2.31 Å. At a charge of 0, with one unpaired electron and 58% of the atoms' spin on one S, it has 2 Au at 2.24 Å, where Cl had 2 Au at 2.31 Å.", "By these energies the crystal can't form from Cl₂ at 1000 K and 1 bar (−1.20 eV for Cl), so, of the growths that its competing phases allow, the one that needs the least of that gas is taken, whether or not it is the best. These energies put the crystal 9 meV per atom above its competing phases of other formulas, which is within the functional's error, so it is taken as level with them, which narrows the chemical potentials' range or fixes them.", "Where a closed shell's last filled and first empty orbitals lay close in energy and were at least partly localised, our DFT code relaxed it in r²SCAN+rVV10 both without spin and as a triplet. For the charge of +1, where they lay 0.07 eV apart, the triplet puts a hole into the valence band, and so isn't counted as a state of the defect; its total energy is 0.20 eV lower than the closed shell's. With the true, wider gap the defect might hold such a triplet, so the spin at +1 is unsure in r²SCAN+rVV10. No state with opposed spins and no net moment was sought.", "For the charge of +1 the higher spin is passed over only for how its spread carriers are counted. With the true, wider gap the defect might hold them otherwise than in r²SCAN+rVV10, and that spin might then be the lower. So the energy at a charge of +1 turns on that, and isn't settled. That leaves the list of stable charges unsettled.", "At a charge of 0 the defect can capture an electron from the conduction-band bottom, which frees 1.08 eV. The atoms then move, by 4.1 amu^½ Å in mass-weighted distance, and give 0.12 eV to phonons, so the emission peaks at 0.96 eV. Of that relaxation, 0.03 eV is the correction for the cell's size, mostly for the ions' polarisation beyond it. The motion and its forces are only those within the cell. By the forces that set off that motion, the phonons' mean energy is 17 meV. That makes the band 0.10 eV wide at half its height in the cold, and 0.19 eV at 300 K. The classical barrier to capture and the Huang–Rhys factor are too sensitive to the small forces that were left on the initial structure to be given. Any error in HSE06's gap passes into these energies. Stiff modes rule the phonons' mean energy, so a Huang–Rhys factor made from it would be a lower bound. In our tests in GaN, this method's emission peaks were 0.15 to 0.9 eV too low.", "This method gives each carrier all of its band edge's move from r²SCAN to HSE06, or none of it, though a carrier may really take a part. Carriers that several atoms near the defect share are given none, which may leave the calculated state too low at a charge of 0. Carriers in a wide orbital are given all of it, which raises the calculated state by 0.8 eV at a charge of +1, and may be too much. So the energy at a charge of +1 turns on that, and isn't settled.", "These numbers aren't settled, and are only for information. The charges that came out stable are 0 and −1. With the Fermi level at the valence-band top, the formation energy came out at 1.67 eV at a charge of +1.", "With the Fermi level less than 0.32 eV below the conduction-band bottom its energy is below zero, so it would form until it had pushed the Fermi level back."]}, "run_times": {"this_property": ["Our DFT code, r²SCAN single point, 2 runs (8 atoms): 6 s (75 k-points) and 8 s (192 k-points) on 4 vCPUs (AMD EPYC).", "Our DFT code, r²SCAN single point with band energies, 2 runs (8 atoms, 75 k-points): 6 s (bands at 3 k-points) and 9 s (bands at 59 k-points) on 4 vCPUs (AMD EPYC).", "Our DFT code, HSE06 single point with band energies (8 atoms, 75 k-points, bands at 1 k-point): 33 s on 16 vCPUs (AMD EPYC).", "Our DFT code, r²SCAN single point with band energies (8 atoms, 5×5×5 k-mesh, bands at 4 k-points): 6 s on 4 vCPUs (AMD EPYC).", "Our DFT code, r²SCAN DFPT Γ-point phonons, permittivity and Born charges with their ground state (8 atoms, 72 k-points, 6×6×6 k-mesh for the density and further k-points of its own for the field's response): 42 s on 16 vCPUs (AMD EPYC).", "pydefect, finite-size charge corrections, 12 runs: 2 to 3 s each on 4 vCPUs, summing to 27 s.", "Our DFT code, r²SCAN+rVV10 relaxation of a supercell's atoms, to compare its spins, 2 runs (48 atoms, 1 k-point, 2 steps): 39 s and 62 s (spin-polarised) on 4 vCPUs (AMD EPYC).", "Its runs, timed or not, include those on the perfect crystal, and any on an element, but not those behind its hull of competing phases."]}}